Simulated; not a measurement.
{"formula": "CsGeI3", "space_group": "R3m", "property": "electronic permittivity and Born charges", "method": {"name": "HSE06 perturbation theory, with the ions held, on the structure from r²SCAN+rVV10", "program": "dft", "known_error": "In our tests of HSE06 on 19 crystals without moments, the electronic permittivity was typically 2% from the measured one, and at worst 35% too low."}, "notes": ["The indices and the reflectance, at normal incidence, hold well below the gap and above the vibrations, and the polarisability is by Clausius and Mossotti's relation. A single permittivity is a mean over directions, and the single index and the reflectance follow from the mean electronic permittivity. The principal indices are listed lowest first, and the birefringence is their spread.", "Tensors have x along a and y in the plane of a and b, and a Born tensor is that of the atom at its site's listed position, with a row for each direction of the field.", "The structure's stability wasn't tested in HSE06.", "The values leave out spin–orbit coupling."], "caution": "Some of these results are doubtful; see the notes after them.", "values": {"electronic_permittivity": 6.34, "refractive_index": 2.52, "principal_refractive_indices": [2.497, 2.53, 2.53], "birefringence": 0.032, "reflectance_below_the_gap": 0.186, "electronic_polarisability_Å3_per_formula_unit": 32.1, "electronic_permittivity_tensor": [[6.4, 0, 0], [0, 6.4, 0], [0, 0, 6.24]], "born_charges_e": [{"site": "Cs", "mean": 1.36, "tensor": [[1.37, 0, 0], [0, 1.37, 0], [0, 0, 1.33]]}, {"site": "Ge", "mean": 4.18, "tensor": [[4.47, 0, 0], [0, 4.47, 0], [0, 0, 3.61]]}, {"site": "I", "mean": -1.85, "tensor": [[-2.58, 1.11, 1.42], [1.11, -1.31, -0.82], [1.42, -0.82, -1.65]]}]}, "structure": {"cell": {"a": 8.323, "c": 10.508}, "sites": [["Cs", "3a", 0, 0, 0], ["Ge", "3a", 0, 0, 0.4681], ["I", "9b", 0.1657, 0.8343, 0.3367]], "relaxed_in": "r²SCAN+rVV10", "starting_structure": "a measured one from the Crystallography Open Database"}, "ground_state": {"method": "r²SCAN+rVV10", "program": "dft", "energy_above_hull_meV_per_atom": 0, "magnetic_order": "none"}, "notes_on_the_results": {"notes": ["Where the gap without exact exchange is narrow or closed, as it is here, HSE06's electronic permittivity can be far off.", "The remaining notes are on the crystal's structure and ground state.", "At its size, the gap in r²SCAN+rVV10 is typically 20 to 40% too narrow, by our tests, and can be under half the real one."]}, "run_times": {"this_property": ["HSE06 single point (5 atoms, 50 k-points): 18 s on 16 vCPUs (AMD EPYC).", "HSE06 DFPT permittivity and Born charges with their ground state (5 atoms, 50 k-points, 640-point non-uniform k-mesh for the field's response in a reduced basis, 3×3×3 k-mesh for the exact exchange in that response): 25 min on 32 vCPUs (Intel Xeon).", "Together these used 13 vCPU-hours."]}}